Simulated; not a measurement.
{"formula": "Rb2CdPH", "space_group": "P2_1/m", "property": "spin–orbit splittings at the band edges", "method": {"name": "r²SCAN with spin–orbit coupling", "program": "dft", "known_error": "In our tests on 11 semiconductors with no atom heavier than tellurium, r²SCAN's split-off energies were typically 5% under the measured ones (in Carrier and Wei, arXiv:cond-mat/0403409), while its gaps are usually too narrow, and its spin splittings have had only one test against measurement (Sakano et al., arXiv:1205.3005)."}, "notes": ["The bands, and so the gap, were made self-consistent with spin–orbit coupling, with no atom moved.", "The crystal has an inversion, which with time reversal keeps every level twofold, so no band's spins are split.", "Coordinates of k are in the reciprocal axes of the conventional cell.", "The remaining notes are on the crystal's structure and ground state.", "The gap in r²SCAN+rVV10 is typically 20 to 30% too narrow, by our tests."], "values": {"r²SCAN_gap_without_the_coupling_eV": 1.96, "r²SCAN_gap_with_the_coupling_eV": 1.96, "valence_top_at": "near k = (0.5, 0.4, 0)", "conduction_bottom_at": "near k = (0.33, 0, −0.29)", "valence_spin_splitting_meV": 0, "valence_spin_splitting_coefficient_α_eV_Å": 0, "conduction_spin_splitting_meV": 0, "conduction_spin_splitting_coefficient_α_eV_Å": 0}, "structure": {"cell": {"a": 7.311, "b": 4.353, "c": 9.49, "beta": 108.99}, "sites": [["Rb", "2e", 0.1644, 0.25, 0.4003], ["Rb", "2e", 0.2268, 0.25, 0.9521], ["Cd", "2e", 0.5376, 0.25, 0.7396], ["P", "2e", 0.6444, 0.25, 0.2938], ["H", "2e", 0.811, 0.25, 0.8224]], "relaxed_in": "r²SCAN+rVV10", "starting_structure": "a calculated one from the Alexandria database"}, "ground_state": {"method": "r²SCAN+rVV10", "program": "dft", "energy_above_hull_meV_per_atom": 36, "magnetic_order": "none"}, "notes_on_the_results": {"notes": ["Without the coupling, neither edge is a threefold level that lies clear of the other bands, so no split-off energy is given."]}, "run_times": {"this_property": ["r²SCAN single point, 2 runs (10 atoms): 12 s (36 k-points) and 25 s (140 k-points) on 4 vCPUs (Intel Xeon).", "r²SCAN single point with band energies (10 atoms, 36 k-points, bands at 85 k-points): 11 s on 16 vCPUs (Intel Xeon).", "r²SCAN single point with band energies, 2 runs (10 atoms, 36 k-points): 18 s (bands at 59 k-points) and 39 s (bands at 66 k-points) on 4 vCPUs (Intel Xeon).", "r²SCAN+SOC single point with band energies (10 atoms, 36 k-points, with a search for the band edges over many further k-points): 13 s on 16 vCPUs (Intel Xeon).", "Together these used 13 vCPU-minutes."]}}